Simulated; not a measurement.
{"formula": "LaMg7Cu5", "space_group": "Imm2", "property": "orbital make-up of the electronic states", "method": {"name": "r²SCAN, with Löwdin's projections of the states", "program": "our DFT code", "known_error": "In our tests on 61 crystals, our DFT code and VASP agreed within 0.05 eV on a centre and 1 point on a share nine times in ten, but another choice of orbitals often changes a share by 10 to 60% of itself, and typically moves a centre by 0.1 eV, or by 0.3 for an early metal's d and 0.7 for a metal's p."}, "notes": ["Our DFT code projects the states on free atoms' orbitals, made orthogonal by Löwdin's method, and our own script averages over energy, so counts and shares are approximate.", "A shell's centre is the mean energy of the middle 80% of its filled states, over all its element's atoms, and its marks are the means around their 10% and 90% points. Its count includes its share of the bonds, so a formally empty shell has one too.", "Energies are from the Fermi level, and states are counted down to −12 eV, or −17 for La 5d. A shell may have gaps between its marks, so its centre is a mean and needn't be a level. Weight in a distant band can pull a mark far out, and the centre too.", "Densities of states are of both spins, and are converged to about 5%, except beside narrow peaks and in dips. Those at the Fermi level are averaged over about 0.1 eV, so beside a steep edge they take in its tail.", "The d shell of La is wide enough to take in part of the neighbours' states, so its weight in the filled states and at the Fermi level can be too high.", "The f shell of La is empty in the free atom, so its count is mixed in from other states, and its weight in the filled states and at the Fermi level depends much on the projection."], "caution": "Some of these results are doubtful; see the notes after them.", "values": {"filled_shells": {"La 5d": {"electrons_per_atom": 3.2, "centre_eV": -1.57, "lower_mark_eV": -4.3, "upper_mark_eV": -0.2}, "La 4f": {"electrons_per_atom": 0.1, "centre_eV": -1.51, "lower_mark_eV": -3.6, "upper_mark_eV": -0.1}, "Cu 3d": {"electrons_per_atom": 9.8, "centre_eV": -2.99, "lower_mark_eV": -3.7, "upper_mark_eV": -2.2}}, "states_at_the_fermi_level_per_eV_per_atom": 0.49, "mean_states_per_eV_per_atom_in_ranges_from_the_fermi_level": {"−1.5 to 0 eV": 0.45, "−0.3 to 0 eV": 0.49, "0 to 0.3 eV": 0.52, "0 to 1.5 eV": 0.36}, "shares_at_the_fermi_level_percent": {"La 5d": 30, "Cu 3d": 7, "La 4f": 2, "the rest": 62}, "states_at_the_fermi_level_per_eV_per_atom_of_its_element": {"La 5d": 1.91, "La 4f": 0.1, "Cu 3d": 0.088}}, "structure": {"cell": {"a": 5.256, "b": 9.432, "c": 9.459}, "sites": [["La", "2a", 0, 0, 0], ["Mg", "2a", 0, 0, 0.3304], ["Mg", "2a", 0, 0, 0.6433], ["Mg", "2b", 0, 0.5, 0.259], ["Mg", "4d", 0, 0.2917, 0.4889], ["Mg", "4d", 0, 0.3472, 0.9682], ["Cu", "2b", 0, 0.5, 0.706], ["Cu", "8e", 0.2484, 0.2442, 0.2308]], "relaxed_in": "r²SCAN", "starting_structure": "a calculated one from the Alexandria database"}, "ground_state": {"method": "r²SCAN", "program": "our DFT code", "energy_above_hull_meV_per_atom": 49, "magnetic_order": "none"}, "notes_on_the_results": {"notes": ["Within 1.5 eV of the Fermi level the density of states, per eV and atom and averaged over about 0.1 eV, is highest (0.53) at +0.20 eV. Within 1.5 eV of the Fermi level it is lowest (0.27) at +1.45 eV.", "The rest of the states lies in shells that aren't named, such as most elements' outer s, or in no orbital, as between the atoms. At the Fermi level it is so large that the named shells are a poor description. Most metals' empty p shells aren't projected on, so their neighbours' counts and shares take in part of that weight."]}, "run_times": {"this_property": ["Our DFT code, r²SCAN single point with density of states (13 atoms, 8×8×8 k-mesh, 14×14×14 k-mesh for the density of states): 1.9 min on 16 vCPUs (AMD EPYC)."]}}